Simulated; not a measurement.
{"formula": "YbTaF7", "space_group": "P2_1/m", "property": "refractive index and optical absorption", "method": {"name": "r²SCAN with spin–orbit coupling, by independent particles, with the shift that would give HSE06's gap without the coupling, and without excitons, local fields or phonons", "program": "dft", "known_error": "We have no test on compounds of ytterbium, and in our tests on 54 other crystals with direct gaps over 1.2 eV, it missed the refractive index measured below the gap by 3% on average."}, "notes": ["Each transition is smeared by 0.1 eV, which limits how well an onset is placed.", "HSE06 puts ytterbium's filled 4f levels too high, so a gap that starts from them is too narrow, and far too narrow with the coupling.", "The remaining notes are on the crystal's structure and ground state.", "r²SCAN binds trivalent Yb too weakly, by about 0.6 eV for each Yb atom beyond its usual error, and divalent YbCl₂ by 0.4, in our tests against measurement.", "r²SCAN puts ytterbium's filled 4f states too high, so the real gap may be much wider than r²SCAN's.", "The ground state's two gaps alone don't show whether spin–orbit coupling has inverted the bands.", "With spin–orbit coupling a gap in r²SCAN is usually too narrow, unless the bands are inverted, so it needn't be nearer the real one than the gap without."], "caution": "Some of these results are doubtful; see the notes after them.", "values": {"refractive_index_at_long_wavelengths": 2.43, "electronic_permittivity": 5.92, "refractive_index_at_589_nm": 0.0, "birefringence_at_long_wavelengths": 0.225, "birefringence_at_589_nm": 0.0, "abbe_number": null, "onset_of_direct_absorption_at_1_per_μm_eV": 1.37, "onset_above_band_gap_eV": 0.0, "onset_of_direct_absorption_at_10_per_μm_eV": 1.37, "direct_absorption_at_589_nm_per_μm": 0, "efficiency_of_an_ideal_solar_cell_0.5_μm_thick_by_direct_absorption_percent": 20.4}, "structure": {"cell": {"a": 4.766, "b": 7.025, "c": 6.499, "beta": 94.09}, "sites": [["Yb", "2e", 0.0301, 0.25, 0.3174], ["Ta", "2e", 0.4746, 0.25, 0.7805], ["F", "2e", 0.1702, 0.25, 0.961], ["F", "2e", 0.6019, 0.25, 0.4953], ["F", "2e", 0.6662, 0.25, 0.0609], ["F", "4f", 0.1913, 0.074, 0.6325], ["F", "4f", 0.312, 0.5167, 0.2177]], "relaxed_in": "r²SCAN", "starting_structure": "a guess, made by putting other elements into another crystal's structure, and relaxing or resizing it with learned potentials"}, "ground_state": {"method": "r²SCAN", "program": "dft", "energy_above_hull_meV_per_atom": 0, "magnetic_order": "none"}, "notes_on_the_results": {"notes": ["The shift to HSE06's gap, of 1.20 eV, is probably set by d or f levels. It would then be false for the other transitions, and this spectrum far from the real one.", "Every transition is moved up by 1.20 eV, which without the coupling would make the least direct gap 1.55 eV, as in HSE06. The coupling narrows r²SCAN's least direct gap by 0.18 eV, to 0.17 eV, which the shift makes 1.37 eV. It narrows r²SCAN's band gap by 0.18 eV, and the same change turns the 1.55 eV in HSE06 into 1.37 eV.", "Up to 8 eV, the mean ε₂, smoothed by 0.1 eV, has 5 peaks, of which the lowest in energy and the most prominent are 20 at 1.5 eV, 0.86 at 2.9 eV, 0.50 at 3.5 eV and 0.39 at 4.8 eV.", "Light of 589 nm lies above the direct gap, so the index there is the real part of a complex one, which we haven't tested and which can change fast with the wavelength. The index rises by 1.2075 from 656 to 486 nm, for an Abbe number of -0.8, which doesn't count, since the crystal absorbs at or near those wavelengths.", "The mean indices, the absorption, its onsets and the efficiency are from n and k averaged over the three principal polarisations, whose permittivities are the eigenvalues of the complex tensor. The electronic permittivity is the mean of those eigenvalues in the static limit, and so needn't be the mean index squared. At 589 nm the three polarisations have indices of 0.00, 0.00 and 0.00, and coefficients 4πk/λ of 11, 23 and 8.9 per μm. Where the polarisations differ much, a real film or powder can be far from their mean, depending on its grains' size and orientation. For the first, second and third polarisations, ε₁ is negative, with next to no ε₂, so no transition absorbs that light and it is reflected. The index, which is the real part of a complex one, is then nearly zero. The coefficient only says how fast the light dies away inside the crystal, and counts as zero in the mean. Strong transitions at lower photon energies push at least one polarisation's ε₁ near or below zero there. Local fields and those transitions' lifetimes would move and weaken that resonance, so the values at this wavelength are only rough.", "Sunlight (AM1.5G) offers 34.0 mA/cm² above the band gap of 1.37 eV, of which a film 500 nm thick on a mirror, with no reflection at its front, absorbs 21.0. With only the radiative loss of a perfect absorber with that gap, a film's efficiency would be 20.4%. That is as uncertain as the absorption near the edge.", "At photon energies where a polarisation has a negative ε₁ and an ε₂ under 0.05, it reflects light and hardly absorbs it, so its k counts as zero in the absorption, the onsets and the efficiency. That holds for a uniform film, and for these smeared lines, which have no far tails. Lines with tails could absorb much of that light, and so could a film of very fine grains, unless all three ε₁ are negative. Counting that k would raise the efficiency from 20.4 to 28.4%. Part of the solar current comes from photon energies at which a polarisation has a negative ε₁, and a flat face would reflect over 90% of its light. Leaving those k out would lower the efficiency from 20.4 to 18.1%.", "Without the coupling, by the same functional and shift, absorption would reach 1 per μm at 1.55 eV, which is at its band gap of 1.55 eV; the index at 589 nm would be 0.00; a film's efficiency would be 16.3%.", "The shift exceeds the unshifted direct gap with the coupling, so the strength of the absorption near the edge is uncertain. r²SCAN misplaces the f levels of Yb, so the transitions from or to them are unreliable.", "HSE06's own gap with the coupling is 0.99 eV, where this spectrum takes 1.37."]}, "run_times": {"this_property": ["r²SCAN single point (18 atoms, 48 k-points): 14 s on 4 vCPUs (Intel Xeon).", "HSE06 single point with band energies (18 atoms, 72 k-points, bands at 7 k-points): 5.2 min on 16 vCPUs (AMD EPYC).", "r²SCAN+SOC single point with band energies (18 atoms, 72 k-points, with a search for the band edges over many further k-points): 25 s on 16 vCPUs (Intel Xeon).", "r²SCAN+SOC single point with independent-particle optics (18 atoms, 180 k-points, 1,440-point k-mesh for the optics, 140 empty bands): 68 min on 32 vCPUs (Intel Xeon).", "r²SCAN single point with independent-particle optics, 2 runs (18 atoms, 156 bands): 33 s (168 k-points, 84-point k-mesh for the optics, k·p interpolation between the k-points) and 82 s (180 k-points, 1,440-point k-mesh for the optics) on 16 vCPUs (Intel Xeon).", "Together these used 38 vCPU-hours."]}}